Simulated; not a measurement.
{"formula": "MgSb2Te4", "space_group": "C2/m", "property": "spin–orbit splittings at the band edges", "method": {"name": "r²SCAN with spin–orbit coupling", "program": "dft", "known_error": "In our tests on 11 semiconductors with no atom heavier than tellurium, r²SCAN's split-off energies were typically 5% under the measured ones (in Carrier and Wei, arXiv:cond-mat/0403409), while its gaps are usually too narrow, and its spin splittings have had only one test against measurement (Sakano et al., arXiv:1205.3005)."}, "notes": ["The bands, and so the gap, were made self-consistent with spin–orbit coupling, with no atom moved.", "The crystal has an inversion, which with time reversal keeps every level twofold, so no band's spins are split.", "Coordinates of k are in the reciprocal axes of the conventional cell.", "The remaining notes are on the crystal's structure and ground state.", "Without spin–orbit coupling, a narrow gap in r²SCAN+rVV10 of a compound of Sb, Te, Hg or Tl can be too wide as well as too narrow.", "With spin–orbit coupling a gap in r²SCAN+rVV10 is usually too narrow, so it needn't be nearer the real one than the gap without."], "caution": "The crystal's structure or ground state is in some doubt; see the notes after the results.", "values": {"r²SCAN_gap_without_the_coupling_eV": 0.78, "r²SCAN_gap_with_the_coupling_eV": 0.57, "valence_top_at": "near k = (0.03, 0, −0.38)", "conduction_bottom_at": "zone-boundary point k = (1, 0, 0)", "valence_spin_splitting_meV": 0, "valence_spin_splitting_coefficient_α_eV_Å": 0, "conduction_spin_splitting_meV": 0, "conduction_spin_splitting_coefficient_α_eV_Å": 0}, "structure": {"cell": {"a": 15.668, "b": 4.266, "c": 7.464, "beta": 116.71}, "sites": [["Mg", "2a", 0, 0, 0], ["Sb", "4i", 0.2587, 0, 0.2743], ["Te", "4i", 0.1182, 0, 0.4542], ["Te", "4i", 0.3806, 0, 0.0387]], "relaxed_in": "r²SCAN+rVV10", "starting_structure": "a calculated one from the Alexandria database"}, "ground_state": {"method": "r²SCAN+rVV10", "program": "dft", "energy_above_hull_meV_per_atom": 52, "magnetic_order": "none"}, "notes_on_the_results": {"notes": ["Without the coupling, neither edge is a threefold level that lies clear of the other bands, so no split-off energy is given.", "The remaining notes are on the crystal's structure and ground state.", "Another structure of this formula, one from Alexandria in space group R-3m, lies 38 meV per atom below the crystal."]}, "run_times": {"this_property": ["r²SCAN single point, 2 runs (7 atoms): 7 s (48 k-points) and 15 s (200 k-points) on 4 vCPUs (AMD EPYC).", "r²SCAN single point with band energies (7 atoms, 120 k-points, bands at 147 k-points): 7 s on 16 vCPUs (AMD EPYC).", "r²SCAN single point with band energies, 3 runs (7 atoms, 120 k-points): from 8 s (bands at 10 k-points) to 17 s (bands at 40 k-points) on 4 vCPUs (AMD EPYC), summing to 41 s.", "r²SCAN+SOC single point with band energies (7 atoms, 64 k-points, with a search for the band edges over many further k-points): 12 s on 16 vCPUs (AMD EPYC).", "Together these used 9.3 vCPU-minutes."]}}